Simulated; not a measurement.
{"material": "In(101) on Ti₂N(101) (anti-rutile structure)", "family": "metal films on ceramics with which they would react", "design": {"metal": "In(101)", "substrate": "Ti2N(101)"}, "interface": "In(101) on Ti₂N(101) (anti-rutile structure)", "metal_structure": "body-centred tetragonal", "model": "A clean film on a clean face, at 0 K. It is strained to a common cell with at least six of its atoms to a layer, and never to a smaller one or a multiple of that, even where the two lattices match, so it usually meets the face at many different sites. The work of adhesion is the work to part them, or twice the metal's surface energy if that is less. The contact angle follows from it by the Young–Dupré equation.", "method": "r²SCAN+rVV10 with PAW at 450 eV, in the DFT code. The learned potential PET-MAD searched for the face's reconstruction and the film's placing, and DFT relaxed the lowest that it found, with the ceramic's lower half held and the film's outer layers rigid. There is no dipole correction. Each material's crystal and surface energy, and an insulator's band edges, were calculated once beforehand, and aren't among this design's timed runs.", "check_against_measurements": {"summary": "This method failed its check. On 45 pairs that would react, changes in the work of adhesion were 1.3 J/m² from those of liquid drops, mostly read at second hand, where 0.45 was allowed and predicting none gives 0.94. Under half of the large changes had the right sign. The drops' works were divided by 0.78, for temperature. A real drop lies on the products of its reaction, while this film lies on the unreacted crystal. The angle was not scored, and the height and any barrier are unchecked.", "properties": {}}, "caution": "Some of these results are doubtful; see the notes after them.", "work_of_adhesion_J_per_m2": 1.03, "work_to_part_J_per_m2": 2.43, "work_to_part_before_sides_relax_J_per_m2": 2.96, "work_to_part_by_PET_MAD_J_per_m2": 1.88, "given_back_as_sides_relax_J_per_m2": {"film": 0.28, "ceramic": 0.25}, "contact_angle_degrees": 0, "metal_surface_energy_J_per_m2": 0.52, "ceramic_surface_energy_mean_of_both_faces_J_per_m2": 2.99, "first_layer_above_highest_ceramic_atom_angstrom": 1.92, "first_layer_to_nearest_ceramic_atom": {"In–Ti": {"least_angstrom": 2.83, "mean_angstrom": 2.92, "film_atoms": 6, "film_atoms_near_the_least": 6, "near_means_within_angstrom": 0.35}, "In–N": {"least_angstrom": 2.55, "mean_angstrom": 3.07, "film_atoms": 6, "film_atoms_near_the_least": 2, "near_means_within_angstrom": 0.35}}, "in_the_top_angstrom_of_a_cell_of_the_bare_face": "2 Ti and 2 N", "area_angstrom2": 56.9, "film_principal_strains": [0.017, -0.0184], "angle_as_laid_between_film_shortest_in_plane_bond_and_face_shortest_repeat_degrees": 0.0, "k_mesh": [5, 3, 1], "crystals": ["Ti₂N is indexed in P42/mnm, with a = 4.925 Å, c = 3.019 Å, as DFT relaxed it. It started from the Crystallography Open Database's entry 1100031, which PET-MAD relaxed first."], "structure_relaxed_by_PET_MAD": {"cell_angstrom": [[-5.776, 0.0, 0.0], [0.0, -9.85, 0.0], [0.0, 0.0, 30.281]], "elements": ["Ti", "Ti", "Ti", "Ti", "N", "N", "N", "N", "Ti", "Ti", "Ti", "Ti", "Ti", "Ti", "Ti", "Ti", "N", "N", "N", "N", "Ti", "Ti", "Ti", "Ti", "Ti", "Ti", "Ti", "Ti", "N", "N", "N", "N", "Ti", "Ti", "Ti", "Ti", "Ti", "Ti", "Ti", "Ti", "N", "N", "N", "N", "Ti", "Ti", "Ti", "Ti", "In", "In", "In", "In", "In", "In", "In", "In", "In", "In", "In", "In", "In", "In", "In", "In", "In", "In", "In", "In", "In", "In", "In", "In"], "positions_angstrom": [[-4.244, -1.518, 5.503], [-4.244, -6.443, 5.503], [-1.361, -0.95, 5.5], [-1.361, -5.875, 5.5], [-0.214, -2.518, 5.941], [-0.214, -7.443, 5.941], [-3.103, -4.868, 5.941], [-3.103, -9.793, 5.941], [-1.957, -3.369, 6.743], [-1.957, -8.294, 6.743], [-4.846, -4.019, 6.745], [-4.846, -8.944, 6.745], [-0.134, -1.486, 7.863], [-0.134, -6.412, 7.863], [-3.022, -0.977, 7.863], [-3.022, -5.902, 7.863], [-1.834, -2.47, 8.602], [-1.834, -7.395, 8.602], [-4.722, -4.918, 8.602], [-4.722, -9.843, 8.602], [-3.486, -3.463, 9.362], [-3.486, -8.388, 9.362], [-0.598, -3.924, 9.362], [-0.598, -8.849, 9.362], [-1.759, -1.467, 10.418], [-1.763, -6.388, 10.411], [-4.648, -0.994, 10.418], [-4.651, -5.922, 10.41], [-3.41, -2.438, 11.193], [-3.409, -7.371, 11.181], [-0.521, -4.936, 11.179], [-0.522, -0.022, 11.193], [-5.048, -3.468, 11.932], [-5.048, -8.403, 11.925], [-2.161, -3.906, 11.928], [-2.16, -8.842, 11.931], [-3.335, -1.47, 13.046], [-3.345, -6.384, 13.01], [-0.446, -0.989, 13.05], [-0.455, -5.923, 13.002], [-5.022, -2.482, 13.742], [-5.023, -7.413, 13.729], [-2.13, -4.892, 13.731], [-2.132, 0.023, 13.74], [-0.803, -3.542, 14.486], [-0.838, -8.426, 14.467], [-3.726, -3.878, 14.469], [-3.691, -8.77, 14.472], [-5.307, -10.2, 16.335], [-8.111, -9.073, 17.168], [-5.255, -13.064, 17.167], [-8.222, -11.938, 16.338], [-5.196, -5.962, 15.905], [-8.068, -16.207, 15.905], [-3.971, -8.868, 19.58], [-6.641, -7.344, 19.261], [-3.526, -12.245, 19.456], [-6.515, -10.768, 19.293], [-3.763, -15.612, 18.777], [-6.81, -14.135, 19.44], [-6.061, -8.861, 22.082], [-8.949, -7.219, 22.082], [-6.061, -12.144, 22.082], [-8.949, -10.503, 22.082], [-6.061, -15.428, 22.082], [-8.949, -13.786, 22.082], [-4.911, -10.503, 24.781], [-7.8, -8.861, 24.781], [-4.911, -13.786, 24.781], [-7.8, -12.144, 24.781], [-4.911, -7.219, 24.781], [-7.8, -15.428, 24.781]]}, "structure_relaxed_by_DFT": {"cell_angstrom": [[-5.776, 0.0, 0.0], [0.0, -9.85, 0.0], [0.0, 0.0, 30.281]], "elements": ["Ti", "Ti", "Ti", "Ti", "N", "N", "N", "N", "Ti", "Ti", "Ti", "Ti", "Ti", "Ti", "Ti", "Ti", "N", "N", "N", "N", "Ti", "Ti", "Ti", "Ti", "Ti", "Ti", "Ti", "Ti", "N", "N", "N", "N", "Ti", "Ti", "Ti", "Ti", "Ti", "Ti", "Ti", "Ti", "N", "N", "N", "N", "Ti", "Ti", "Ti", "Ti", "In", "In", "In", "In", "In", "In", "In", "In", "In", "In", "In", "In", "In", "In", "In", "In", "In", "In", "In", "In", "In", "In", "In", "In"], "positions_angstrom": [[-4.244, -1.518, 5.503], [-4.244, -6.443, 5.503], [-1.361, -0.95, 5.5], [-1.361, -5.875, 5.5], [-0.214, -2.518, 5.941], [-0.214, -7.443, 5.941], [-3.103, -4.868, 5.941], [-3.103, -9.793, 5.941], [-1.957, -3.369, 6.743], [-1.957, -8.294, 6.743], [-4.846, -4.019, 6.745], [-4.846, -8.944, 6.745], [-0.134, -1.486, 7.863], [-0.134, -6.412, 7.863], [-3.022, -0.977, 7.863], [-3.022, -5.902, 7.863], [-1.834, -2.47, 8.602], [-1.834, -7.395, 8.602], [-4.722, -4.918, 8.602], [-4.722, -9.843, 8.602], [-3.486, -3.463, 9.362], [-3.486, -8.388, 9.362], [-0.598, -3.924, 9.362], [-0.598, -8.849, 9.362], [-1.765, -1.466, 10.413], [-1.767, -6.39, 10.409], [-4.653, -1.0, 10.413], [-4.654, -5.927, 10.409], [-3.418, -2.439, 11.19], [-3.42, -7.378, 11.178], [-0.531, -4.94, 11.176], [-0.53, -0.028, 11.192], [-5.062, -3.473, 11.91], [-5.063, -8.41, 11.914], [-2.177, -3.91, 11.912], [-2.175, -8.846, 11.913], [-3.344, -1.487, 13.048], [-3.348, -6.407, 13.006], [-0.456, -0.988, 13.048], [-0.46, -5.918, 12.996], [-5.025, -2.489, 13.728], [-5.025, -7.422, 13.715], [-2.129, -4.906, 13.712], [-2.139, 0.011, 13.727], [-0.828, -3.523, 14.457], [-0.886, -8.387, 14.435], [-3.768, -3.94, 14.425], [-3.72, -8.809, 14.456], [-5.404, -10.373, 16.114], [-8.129, -9.108, 17.112], [-5.248, -13.139, 17.126], [-8.296, -11.871, 16.17], [-5.223, -6.041, 15.854], [-8.11, -16.161, 15.877], [-4.013, -8.768, 19.468], [-6.716, -7.317, 19.163], [-3.451, -12.072, 19.31], [-6.397, -10.757, 19.166], [-3.86, -15.517, 18.889], [-6.879, -14.088, 19.371], [-6.074, -8.855, 21.98], [-8.962, -7.214, 21.98], [-6.074, -12.138, 21.98], [-8.962, -10.497, 21.98], [-6.074, -15.422, 21.98], [-8.962, -13.78, 21.98], [-4.924, -10.497, 24.679], [-7.813, -8.855, 24.679], [-4.924, -13.78, 24.679], [-7.813, -12.138, 24.679], [-4.924, -7.214, 24.679], [-7.813, -15.422, 24.679]]}, "work_of_adhesion_is_capped": "The calculated work to part is larger than the metal's own work of cohesion, so the work of adhesion is the latter. The work to part is the interface's, and a margin of under about 0.1 J/m² doesn't settle which would break first.", "notes_on_the_results": {"warnings": ["The first layer's atoms have moved sideways against one another by 0.6 Å in rms, so that layer has turned or rearranged under the rest of the film, and the results are for that structure. In PET-MAD this placing takes 1.88 J/m² to part, against a median of 2.10 for all 16.", "The ceramic's top, from which the height is taken, is at its highest Ti, and 0.20 Å above the bare face's. Of the atoms in its outer 1 Å, 4 of 4 Ti have risen by 0.17 to 0.20 Å and 4 of 4 N have sunk by 0.11 to 0.12 Å.", "By PET-MAD's energies of known phases, these two would react, by 0.12 eV an atom. This is their contact before any new phase has grown."]}, "run_times": ["search of a film's placings with PET-MAD (72 atoms): 76 s on 16 vCPUs (AMD EPYC).", "r²SCAN+rVV10 relaxation of a slab, 5 runs (24 to 72 atoms): 54 to 557 s each on 16 vCPUs (AMD EPYC, Intel Xeon)."]}